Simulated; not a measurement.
{"formula": "Ba2BiSbO6", "space_group": "C2/m", "property": "point defect", "of": {"defect": "W on Sb's site"}, "method": {"name": "HSE06 supercell at one k-point, with the atoms held where r²SCAN left them after a search in PBEsol, and corrected for its size", "program": "VASP 6.6.1, with our DFT code for the band gap and the permittivities, and pydefect 0.10.1 for the correction", "known_error": "Twenty donors' levels were 0.13 eV from measured ones on average, but the eight deeper than 0.1 eV were 0.3 off and the worst 1.2."}, "notes": ["Charges from +1 to −3 were calculated, in a supercell of 60 atoms whose images lie 10.5 Å apart. There, at one mean-value k-point, away from Γ, VASP relaxed 17 defect structures with PBEsol, and then, with r²SCAN, the best at each charge that the defect held. A relaxation stops, often at its first step in the second functional, once it is predicted to gain under 4 meV more in the first or 8 meV in the second, and that gain is counted. One that runs out of steps may have up to 50 meV left. The size correction (after Kumagai and Oba) uses a static permittivity of 28 to 32 by axis.", "Where W has a partly filled d or f shell, its levels are less sure, since its structures and spins come from semilocal functionals, and a hybrid too can misplace such a shell.", "Only the nearest neighbours are listed, so longer bonds may be left out.", "In such a compound of Bi, HSE06's gap may be too wide as well as too narrow, and the levels' depths err with it.", "Spin–orbit coupling is left out, though it is strong in the 5d shell of W, so any level or spin that involves that shell is less sure.", "The remaining notes are on the crystal's structure and ground state.", "With spin–orbit coupling a gap in r²SCAN is usually too narrow, so it needn't be nearer the real one than the gap without."], "caution": "Some of these results are doubtful; see the notes after them.", "structure": {"cell": {"a": 10.465, "b": 6.041, "c": 6.094, "beta": 125.32}, "sites": [["Ba", "4i", 0.2489, 0, 0.7459], ["Bi", "2a", 0, 0, 0], ["Sb", "2d", 0, 0.5, 0.5], ["O", "4i", 0.2692, 0, 0.2141], ["O", "8j", 0.0294, 0.2666, 0.2999]], "relaxed_in": "r²SCAN", "starting_structure": "a measured one from the Crystallography Open Database"}, "values": {"host_band_gap_eV": 2.81, "stable_charges": [1, 0], "further_charges_may_be_stable": true, "transition_levels": [{"charges": "+1/0", "above_valence_band_eV": null, "below_conduction_band_eV": null}]}, "ground_state": {"method": "r²SCAN", "program": "our DFT code", "energy_above_hull_meV_per_atom": 0, "magnetic_order": "none"}, "notes_on_the_results": {"notes": ["VASP then ran HSE06 on two of the defect's structures and on the perfect cell, with the atoms held. Those are the states that were stable in r²SCAN or might become so, with any other spin that lay lowest in PBEsol but that neither of the two could hold, and the hybrid hasn't tested any other charge. The valence-band top is the perfect cell's highest level, moved by r²SCAN's step from its k-point to the true top, and the gap of 2.8 eV is HSE06's by our DFT code. These values leave out spin–orbit coupling, which narrows the ground state's gap by 0.26 eV.", "As the Fermi level rises through the gap, the defect's charge goes from +1 to 0. (+1/0) isn't settled: at a charge of 0, the study in r²SCAN, with self-interaction taken out, traps its electron, and the hybrid binds it less than that study does, and by under 0.6 eV if at all, on a structure from that study. It isn't known whether the defect can turn negative.", "Counting from the valence-band top, the study from r²SCAN's energies, in the same gap, has (+1/0) at 2.17 eV. That study's energy at a charge of 0 isn't plain r²SCAN's, whose self-interaction tends to spread a carrier. The trapped electron's energy is taken from its orbital, as calculated in the same structure without that carrier.", "At a charge of +1, it has 6 O at 1.94 Å, where Sb had 6 O at 2.00 Å.", "With self-interaction taken out, the study in r²SCAN traps an electron 0.64 eV from the conduction-band bottom, at a charge of 0. Methods can differ by half an eV or more on such a carrier, even on one structure.", "These further numbers aren't settled. A state at a charge of 0 isn't counted, since a carrier is bound less than in r²SCAN with its self-interaction taken out. If it is counted, then by HSE06's own states, at +1 and 0, (+1/0) lies 0.33 eV below the conduction-band bottom.", "No starting structure put a second electron into the first one's distortion, so a state with two may lie lower than any here, which would deepen its level or add one.", "The remaining notes are on the crystal's structure and ground state.", "Without spin–orbit coupling, a wide gap in r²SCAN of an oxide of Bi is typically within about 10% of the measured edge of absorption."]}, "run_times": {"this_property": ["Our DFT code, r²SCAN single point (10 atoms, 4×4×4 k-mesh): 8 s on 4 vCPUs (AMD EPYC).", "Our DFT code, HSE06 single point with band energies (10 atoms, 4×4×4 k-mesh, bands at 3 k-points): 40 s on 16 vCPUs (AMD EPYC).", "Our DFT code, r²SCAN single point with band energies (10 atoms, 5×5×5 k-mesh, bands at 4 k-points): 10 s on 4 vCPUs (AMD EPYC).", "Our DFT code, r²SCAN DFPT Γ-point phonons, permittivity and Born charges with their ground state (10 atoms, 4×4×4 k-mesh, further k-points of its own for the field's response): 22 s on 16 vCPUs (AMD EPYC).", "pydefect, finite-size charge corrections, 24 runs: 2 to 3 s each on 4 vCPUs, summing to 57 s.", "Its runs, timed or not, include those on the perfect crystal, and the semilocal search for the defect's structures."]}}